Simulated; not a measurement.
{"formula": "Rb3PrAc2S6", "space_group": "C2/m", "property": "orbital make-up of the electronic states", "method": {"name": "r²SCAN+rVV10, with Löwdin's projections of the states", "program": "our DFT code", "known_error": "In our tests on 61 crystals, our DFT code and VASP agreed within 0.05 eV on a centre and 1 point on a share nine times in ten, but another choice of orbitals often changes a share by 10 to 60% of itself, and typically moves a centre by 0.1 eV, or by 0.3 for an early metal's d and 0.7 for a metal's p."}, "notes": ["Our DFT code projects the states on free atoms' orbitals, made orthogonal by Löwdin's method, and our own script averages over energy, so counts and shares are approximate.", "A shell's centre is the mean energy of the middle 80% of its filled states, over all its element's atoms, and its marks are the means around their 10% and 90% points. Its count includes its share of the bonds, so a formally empty shell has one too.", "Energies are from the valence-band top, and states are counted down to −12 eV, or −17 for Rb 4p, Pr 5d, Ac 6d and S 3p. A shell may have gaps between its marks, so its centre is a mean and needn't be a level. Weight in a distant band can pull a mark far out, and the centre too.", "The shares of the highest filled and the lowest empty state are means over any states that are degenerate with them. Those within 0.3 eV can differ, since a flatter band nearby can outweigh that state.", "The rest of the states lies in shells that aren't named, such as most elements' outer s, or in no orbital, as between the atoms. Most metals' empty p shells aren't projected on, so their neighbours' counts and shares take in part of that weight.", "The d shells of Pr and Ac are wide enough to take in part of the neighbours' states, so their weight in the filled states can be too high.", "The f shell of Ac is empty in the free atom, so its count is mixed in from other states, and its weight in the filled states depends much on the projection.", "These states are calculated without spin–orbit coupling, which would split Rb 4p.", "The remaining notes are on the crystal's structure and ground state.", "Pr is calculated as trivalent, with its 4f electrons held in the core, so their moment and levels are left out. Its PAW file is pslibrary's, regenerated with an added f projector that was set by agreement with VASP.", "The gap in r²SCAN+rVV10 is usually too narrow, but the 4f levels that are left out, above all Pr's and Tb's, can really lie inside a wide gap, and make the real one narrower still.", "The ground state's values with spin–orbit coupling are our DFT code's without it, plus the changes that VASP finds in r²SCAN, since our DFT code can't add it with our PAW files that hold 4f electrons in the core."], "values": {"filled_shells": {"Rb 4p": {"electrons_per_atom": 6.0, "centre_eV": -9.72, "lower_mark_eV": -10.3, "upper_mark_eV": -9.5}, "Pr 5d": {"electrons_per_atom": 1.7, "centre_eV": null, "lower_mark_eV": null, "upper_mark_eV": -0.7}, "Ac 6d": {"electrons_per_atom": 1.8, "centre_eV": null, "lower_mark_eV": null, "upper_mark_eV": -0.7}, "Ac 5f": {"electrons_per_atom": 0.5, "centre_eV": -1.85, "lower_mark_eV": -10.2, "upper_mark_eV": -0.2}, "S 3p": {"electrons_per_atom": 4.9, "centre_eV": -0.9, "lower_mark_eV": -1.8, "upper_mark_eV": -0.2}}, "shares_within_0.3_eV_of_the_valence_band_top_percent": {"S 3p": 90, "Ac 5f": 4, "Ac 6d": 1, "Pr 5d": 1, "the rest": 4}, "shares_within_0.3_eV_of_the_conduction_band_bottom_percent": {"Pr 5d": 37, "Ac 6d": 35, "S 3p": 8, "Ac 5f": 1, "the rest": 18}, "shares_of_the_highest_filled_state_percent": {"S 3p": 92, "Ac 5f": 6, "the rest": 2}, "shares_of_the_lowest_empty_state_percent": {"Pr 5d": 38, "Ac 6d": 36, "S 3p": 7, "the rest": 19}}, "structure": {"cell": {"a": 19.791, "b": 4.366, "c": 9.153, "beta": 106.95}, "sites": [["Rb", "2a", 0, 0, 0], ["Rb", "4i", 0.3333, 0, 0.6661], ["Pr", "2c", 0, 0, 0.5], ["Ac", "4i", 0.3351, 0, 0.1701], ["S", "4i", 0.153, 0, 0.6009], ["S", "4i", 0.176, 0, 0.0603], ["S", "4i", 0.4927, 0, 0.2837]], "relaxed_in": "r²SCAN+rVV10", "starting_structure": "a calculated one from the Alexandria database"}, "ground_state": {"method": "r²SCAN+rVV10", "program": "our DFT code", "energy_above_hull_meV_per_atom": 5, "magnetic_order_without_4f_moments": "none"}, "notes_on_the_results": {"notes": ["Part of Pr 5d lies far down, among the s bands, which pull its lower mark down to −10.0 eV, and can pull its centre too, which comes out at −2.09 eV, so neither is given as a value.", "Part of Ac 6d lies far down, among the s bands, which pull its lower mark down to −10.8 eV, and can pull its centre too, which comes out at −2.81 eV, so neither is given as a value.", "The highest energy at which Rb 4p holds most of the states is −9.22 eV, and the next band begins 6.95 eV above that."]}, "run_times": {"this_property": ["Our DFT code, r²SCAN+rVV10 single point with density of states (12 atoms, 108 k-points, 1,183-point k-mesh for the density of states): 1.9 min on 16 vCPUs (Intel Xeon)."]}}